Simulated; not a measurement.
{"formula": "Zr4Ti2Ga3C3", "space_group": "C2/c", "property": "plasma frequency and Fermi velocity", "method": {"name": "r²SCAN", "program": "The DFT code and BoltzTraP2 26.3.1", "known_error": "In our tests on 28 metals, its plasma frequencies missed the measured ones by 13% in the median and were mostly too high, most of all in the magnets Fe and FeSn, at 1.7 and 2.6 times the measured."}, "notes": ["BoltzTraP2 interpolated the bands from 3634 irreducible k-points. The sums over the Fermi surface are at 300 K, without spin–orbit coupling. The plasma frequency is Drude's, unscreened. All electrons are taken to have one mean free path λ, which isn't calculated. Correlations that make electrons heavier are left out."], "values": {"plasma_frequency_eV": 3.57, "rms_fermi_velocity_1e5_m_per_s": 4.27, "resistivity_times_mean_free_path_1e-16_ohm_m2": 17.9, "lowest_plasma_frequency_eV": 1.77, "highest_plasma_frequency_eV": 4.2, "resistivity_times_mean_free_path_along_best_axis_1e-16_ohm_m2": 13.3, "resistivity_times_mean_free_path_along_worst_axis_1e-16_ohm_m2": 54.1}, "structure": {"cell": {"a": 9.765, "b": 5.635, "c": 14.079, "beta": 103.25}, "sites": [["Zr", "8f", 0.1144, 0.0813, 0.0945], ["Zr", "8f", 0.2179, 0.0842, 0.4056], ["Ti", "8f", 0.0583, 0.4156, 0.921], ["Ga", "4e", 0, 0.8639, 0.25], ["Ga", "8f", 0.1402, 0.4432, 0.2498], ["C", "4c", 0.25, 0.25, 0], ["C", "8f", 0.0812, 0.2565, 0.5]], "relaxed_in": "r²SCAN", "starting_structure": "a calculated one from the Open Quantum Materials Database"}, "ground_state": {"method": "r²SCAN", "program": "dft", "energy_above_hull_meV_per_atom": 38, "magnetic_order": "none"}, "notes_on_the_results": {"notes": ["The plasma frequency is 4.20 eV along a, 4.18 along b and 1.77 normal to the ab plane, with a root mean square of 3.57. On their own k-mesh, these sums have 0.42 states per eV and atom at the Fermi level.", "The resistivity times λ is 13.3 × 10⁻¹⁶ Ω m² along a, 13.6 along b and 54.1 normal to the ab plane, with a harmonic mean of 17.9."]}, "run_times": {"this_property": ["r²SCAN single point with band energies, 13 runs (24 atoms, 120 k-points): from 29 s (bands at 57 k-points) to 3.2 min (bands at 908 k-points) on 16 vCPUs, summing to 23 min.", "BoltzTraP2, band interpolation and Boltzmann transport, 4 runs (24 atoms, 7 bands): from 2 s (57 irreducible k-points) to 7 s (1,214 irreducible k-points) on 4 vCPUs (AMD EPYC), summing to 16 s.", "BoltzTraP2, band interpolation and Boltzmann transport (24 atoms, 7 bands, 3,634 irreducible k-points): 33 s on 32 vCPUs (Intel Xeon).", "Together these used 6.5 vCPU-hours."]}}